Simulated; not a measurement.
{"formula": "SrAuSn2", "space_group": "P2_1/m", "property": "optical response and colour of a metal", "method": {"name": "r²SCAN", "program": "dft", "known_error": "In our tests on 21 metals, its reflectance near 633 nm missed the measured one by 4 percentage points in the median, but by 19 to 28 in copper, TiN and AuAl₂, and in an earlier test by 38 in VN."}, "notes": ["The spectrum is that of independent particles, without local fields or spin–orbit coupling. The free electrons' damping isn't calculated, but taken as 0.1 eV. The transitions between bands are smeared by 0.1 eV, and their lifetimes, which would smooth peaks and dips, are left out.", "A reflectance is a flat surface's at normal incidence, and the colour is that of its mirror reflection in daylight. They and ε are means over polarisations. The film is free-standing and has that mean ε, and the sunlight is AM1.5G. The sphere is far smaller than the wavelength, and a value for a range is a mean over photon energy. The dip is the lowest clear local minimum from 390 to 750 nm, and its place is only rough.", "r²SCAN puts the filled d bands of Au too high, so any transitions from them begin too low, in a true metal by some tenths of an eV.", "The lowest plasmon is taken as the first energy at which ε₁ rises through zero with an ε₂ under 2, or under 5 if that zero is sharp. The strongest peak of energy loss can lie far higher. Over 8 eV ε₁ often grazes zero, so the plasmon can be many eV wide, and another zero could have counted. Its energy hasn't been tested against measurement.", "The remaining notes are on the crystal's structure and ground state.", "r²SCAN puts grey tin, the reference for Sn, about 0.1 eV per atom too far below white tin, the metal (against the real difference in Mehl et al., arXiv:2010.07168). So a metal's formation energy can be about 0.1 eV too high for each Sn atom, as our fit to measured intermetallics also finds, with a wide scatter. That changes its energy above the hull only where elemental Sn is a competing phase."], "values": {"unscreened_plasma_energy_of_free_electrons_eV": 4.09, "least_unscreened_plasma_energy_over_polarisations_eV": 2.3, "polarisation_of_plasmon_and_onset": "in the direction in which the crystal conducts best", "lowest_plasmon_eV": 11.86, "interband_onset_eV": null, "reflectance_percent": {"450 nm": 49, "550 nm": 47, "633 nm": 49, "650 nm": 50}, "permittivity_at_633_nm": {"ε1": 2.5, "ε2": 16}, "dip_in_reflectance": {"wavelength_nm": 520, "reflectance_percent": 47}, "interband_ε2": {"0.5 eV": 46, "0.75 eV": 33, "1 eV": 22, "1.25 eV": 17, "1.5 eV": 14, "2 eV": 15, "3 eV": 15, "5 eV": 5.3}, "colour_CIELAB": {"L*": 74, "a*": 3, "b*": -2, "C*": 3}, "sunlight_absorbed_by_an_opaque_piece_percent": 45, "daylight_through_a_10_nm_film_percent": 28, "width_of_hyperbolic_range_eV": 0.0, "absorption_of_a_small_sphere_in_water_um2_per_um3": {"400 to 700 nm": 16, "700 to 1350 nm": 7.2}, "mean_interband_ε2_from_800_to_2500_nm": 25}, "structure": {"cell": {"a": 4.707, "b": 4.609, "c": 10.36, "beta": 101.76}, "sites": [["Sr", "2e", 0.1271, 0.25, 0.2173], ["Au", "2e", 0.3494, 0.25, 0.6617], ["Sn", "2e", 0.3967, 0.25, 0.9243], ["Sn", "2e", 0.7632, 0.25, 0.4997]], "relaxed_in": "r²SCAN", "starting_structure": "a calculated one from the Alexandria database"}, "ground_state": {"method": "r²SCAN", "program": "dft", "energy_above_hull_meV_per_atom": 6, "magnetic_order": "none"}, "notes_on_the_results": {"notes": ["The free electrons' plasma energy is 4.09 eV (5.0 along b, 4.5 at 3° from a and 2.3 nearly perpendicular to the ab plane). The plasmon is given for light polarised in the direction in which the crystal conducts best. That polarisation's ε₁ first rises through zero at 1.67 eV, but with an ε₂ of 14 that is too damped to count as a plasmon. The lowest zero that is sharp, or has little loss, is the plasmon at 11.86 eV.", "For light polarised in the direction in which the crystal conducts best, the ε₂ of the transitions between bands is already over 1 at 0.3 eV, the lowest energy that is looked at, so no onset is given. A clear window, in which it stays under 1 just above the plasmon, is looked for only where the plasmon lies under 5 eV.", "At 633 nm, by axis, ε is −3.9 + 10i along a, 3.0 + 15i along b and 8.5 + 22i perpendicular to the ab plane. Depending on the polarisation, the reflectance runs from 45 to 52%, a contrast of 7 points.", "The absorption of a small sphere of it in water has no strong, clear peak between 0.5 and 5 eV, but rises to 96 μm² per μm³ by 5 eV. The sphere's plasmon needs ε₁ near −3.5 and a small ε₂.", "From 1.03 eV to 2.33 eV, ε₁ is negative for one polarisation and positive for another, and that is the widest of several such stretches. But to count as hyperbolic it has to be larger in size than ε₂ in both, and no such range is 0.05 eV wide. Within that stretch it comes nearest at 1.44 eV, where ε is −7.9 + 17i at 5° from a and 8.6 + 15i nearly perpendicular to the ab plane."]}, "run_times": {"this_property": ["r²SCAN single point with independent-particle optics (8 atoms, 270 k-points, 135-point k-mesh for the optics, 129 bands, k·p interpolation between the k-points): 2.0 min on 4 vCPUs (AMD EPYC)."]}}